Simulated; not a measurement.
{"formula": "RbCaBr3", "space_group": "Pnma", "property": "dielectric response", "method": {"name": "r²SCAN perturbation theory for the field, and r²SCAN+rVV10 finite displacements for the vibrations, at 0 K", "program": "dft", "known_error": "In our tests against measurements, in r²SCAN, electronic permittivities of main-group and closed-shell compounds were typically 4% too high (65 crystals), and static ones under 20 were 4% off (85, mostly measured at room temperature)."}, "notes": ["The indices and the reflectance, at normal incidence, hold well below the gap and above the vibrations, and the polarisability is by Clausius and Mossotti's relation. A single permittivity is a mean over directions, and the single index and the reflectance follow from the mean electronic permittivity. The principal indices are listed lowest first, and the birefringence is their spread.", "Tensors have x along a and y in the plane of a and b, and a Born tensor is that of the atom at its site's listed position, with a row for each direction of the field. An element's sites are numbered in the structure's order.", "The listed frequencies are harmonic, at Γ and transverse, with each degenerate set given once. Stability away from Γ wasn't calculated.", "The remaining notes are on the crystal's structure and ground state.", "The gap of a halide in r²SCAN+rVV10 is typically 25 to 35% too narrow, by our tests."], "values": {"static_permittivity": 6.41, "electronic_permittivity": 2.86, "ionic_permittivity": 3.55, "refractive_index": 1.69, "principal_refractive_indices": [1.688, 1.694, 1.694], "birefringence": 0.006, "reflectance_below_the_gap": 0.066, "electronic_polarisability_Å3_per_formula_unit": 15.6, "static_permittivity_tensor": [[6.19, 0, 0], [0, 6.71, 0], [0, 0, 6.33]], "electronic_permittivity_tensor": [[2.87, 0, 0], [0, 2.87, 0], [0, 0, 2.85]], "born_charges_e": [{"site": "Rb", "mean": 1.21, "tensor": [[1.2, 0, 0.04], [0, 1.23, 0], [0.04, 0, 1.21]]}, {"site": "Ca", "mean": 2.39, "tensor": [[2.42, -0.02, -0.09], [-0.01, 2.41, -0.09], [0.1, 0.13, 2.33]]}, {"site": "Br1", "mean": -1.2, "tensor": [[-0.81, 0, -0.06], [0, -1.86, 0], [-0.03, 0, -0.91]]}, {"site": "Br2", "mean": -1.2, "tensor": [[-1.4, 0.03, 0.47], [0.03, -0.89, -0.03], [0.47, -0.03, -1.31]]}], "infrared_active_frequencies_cm-1": [39, 44, 46, 53, 59, 61, 62, 64, 72, 78, 79, 82, 86, 86, 94, 96, 193, 196, 196, 202, 206, 206, 207, 215, 221], "permittivity_that_each_adds": [0.0, 0.25, 0.12, 0.14, 0.07, 0.02, 0.17, 0.15, 0.0, 0.07, 0.11, 0.11, 0.4, 0.09, 0.34, 0.21, 0.36, 0.45, 0.01, 0.06, 0.0, 0.34, 0.06, 0.0, 0.0], "other_optical_frequencies_cm-1": [32, 38, 42, 43, 46, 48, 50, 55, 56, 56, 61, 62, 62, 65, 67, 76, 85, 86, 87, 89, 92, 93, 100, 125, 125, 127, 153, 154, 161, 194, 204, 209], "highest_polar_longitudinal_frequency_cm-1": 249}, "structure": {"cell": {"a": 8.028, "b": 11.119, "c": 7.648}, "sites": [["Rb", "4c", 0.0708, 0.25, 0.477], ["Ca", "4a", 0, 0, 0], ["Br", "4c", 0.4865, 0.25, 0.5843], ["Br", "8d", 0.1984, 0.5424, 0.6938]], "relaxed_in": "r²SCAN+rVV10", "starting_structure": "a calculated one from the Materials Cloud three-dimensional crystals database, as copied in the data set Massive Atomic Diversity"}, "ground_state": {"method": "r²SCAN+rVV10", "program": "dft", "energy_above_hull_meV_per_atom": 6, "magnetic_order": "none"}, "notes_on_the_results": {"notes": ["Of the 3.55 that the ions add to the mean permittivity, 0.45 comes from the vibration at 196 cm⁻¹ (kinetic energy 64% Ca and 36% Br), 0.40 from that at 86 cm⁻¹ (70% Br and 22% Rb) and 0.36 from that at 193 cm⁻¹ (65% Ca and 35% Br). The lowest vibration that adds 0.1 or more is at 44 cm⁻¹ (81% Br and 12% Ca), and adds 0.25. The polar vibrations' mean frequency, weighted by what each adds and taken over inverse squares, is 80 cm⁻¹.", "The lowest optical vibration's kinetic energy is 70% Br and 22% Rb, and the highest one's 96% Ca.", "The structure's symmetry forbids piezoelectricity.", "The remaining notes are on the crystal's structure and ground state.", "The crystal lies 6 meV per atom above another structure of this formula, one built by analogy with a form of KCaBr₃, in space group Cmcm."]}, "run_times": {"this_property": ["r²SCAN+rVV10 finite-difference Γ-point phonons with their ground state (20 atoms, 18 k-points): 92 s on 16 vCPUs (AMD EPYC).", "r²SCAN DFPT permittivity and Born charges with their ground state (20 atoms, 18 k-points, further k-points of its own for the field's response): 18 s on 16 vCPUs (AMD EPYC).", "Together these used 29 vCPU-minutes."]}}